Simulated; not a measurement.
{"formula": "Y6Bi2SbTe3", "space_group": "C2/m", "property": "orbital make-up of the electronic states", "method": {"name": "r²SCAN+rVV10, with Löwdin's projections of the states", "program": "our DFT code", "known_error": "In our tests on 61 crystals, our DFT code and VASP agreed within 0.05 eV on a centre and 1 point on a share nine times in ten, but another choice of orbitals often changes a share by 10 to 60% of itself, and typically moves a centre by 0.1 eV, or by 0.3 for an early metal's d and 0.7 for a metal's p."}, "notes": ["Our DFT code projects the states on free atoms' orbitals, made orthogonal by Löwdin's method, and our own script averages over energy, so counts and shares are approximate.", "A shell's centre is the mean energy of the middle 80% of its filled states, over all its element's atoms, and its marks are the means around their 10% and 90% points. Its count includes its share of the bonds, so a formally empty shell has one too.", "Energies are from the Fermi level, and states are counted down to −17 eV. A shell may have gaps between its marks, so its centre is a mean and needn't be a level. Weight in a distant band can pull a mark far out, and the centre too.", "Densities of states are of both spins, and are converged to about 5%, except beside narrow peaks and in dips. Those at the Fermi level are averaged over about 0.1 eV, so beside a steep edge they take in its tail.", "The rest of the states lies in shells that aren't named, such as most elements' outer s, or in no orbital, as between the atoms. Most metals' empty p shells aren't projected on, so their neighbours' counts and shares take in part of that weight.", "The d shell of Y is wide enough to take in part of the neighbours' states, so its weight in the filled states and at the Fermi level can be too high.", "These states are calculated without spin–orbit coupling, which would split Bi 6p, Sb 5p and Te 5p."], "structure": {"cell": {"a": 19.094, "b": 4.386, "c": 8.767, "beta": 102.92}, "sites": [["Y", "4i", 0.163, 0, 0.0829], ["Y", "4i", 0.1671, 0, 0.5818], ["Y", "4i", 0.5001, 0, 0.2408], ["Bi", "4i", 0.3335, 0, 0.6665], ["Sb", "2a", 0, 0, 0], ["Te", "2c", 0, 0, 0.5], ["Te", "4i", 0.3321, 0, 0.1663]], "relaxed_in": "r²SCAN+rVV10", "starting_structure": "a calculated one from the Alexandria database"}, "values": {"filled_shells": {"Y 4d": {"electrons_per_atom": 2.1, "centre_eV": null, "lower_mark_eV": null, "upper_mark_eV": -0.4}, "Bi 6s": {"electrons_per_atom": 1.6, "centre_eV": -11.58, "lower_mark_eV": -11.8, "upper_mark_eV": -11.2}, "Bi 6p": {"electrons_per_atom": 3.9, "centre_eV": -2.97, "lower_mark_eV": -4.6, "upper_mark_eV": -2.1}, "Sb 5s": {"electrons_per_atom": 1.5, "centre_eV": -10.09, "lower_mark_eV": -10.2, "upper_mark_eV": -9.4}, "Sb 5p": {"electrons_per_atom": 3.9, "centre_eV": -3.17, "lower_mark_eV": -4.6, "upper_mark_eV": -2.3}, "Te 5s": {"electrons_per_atom": 1.6, "centre_eV": -12.83, "lower_mark_eV": -13.1, "upper_mark_eV": -12.4}, "Te 5p": {"electrons_per_atom": 4.6, "centre_eV": -4.53, "lower_mark_eV": -5.5, "upper_mark_eV": -3.2}}, "states_at_the_fermi_level_per_eV_per_atom": 0.39, "mean_states_per_eV_per_atom_in_ranges_from_the_fermi_level": {"−1.5 to 0 eV": 0.17, "−0.3 to 0 eV": 0.33, "0 to 0.3 eV": 0.44, "0 to 1.5 eV": 0.76}, "shares_at_the_fermi_level_percent": {"Y 4d": 83, "Te 5p": 5, "Bi 6p": 4, "Sb 5p": 1, "the rest": 6}, "states_at_the_fermi_level_per_eV_per_atom_of_its_element": {"Y 4d": 0.65, "Bi 6s": 0.005, "Bi 6p": 0.094, "Sb 5s": 0.004, "Sb 5p": 0.069, "Te 5s": 0.005, "Te 5p": 0.072}}, "ground_state": {"method": "r²SCAN+rVV10", "program": "our DFT code", "energy_above_hull_meV_per_atom": 6, "magnetic_order": "none"}, "notes_on_the_results": {"notes": ["Part of Y 4d lies far down, among the s bands, which pull its lower mark down to −8.8 eV, and can pull its centre too, which comes out at −3.25 eV, so neither is given as a value.", "Within 1.5 eV of the Fermi level the density of states, per eV and atom and averaged over about 0.1 eV, is highest (1.27) at the upper end of that range. Within 1.5 eV of the Fermi level it is lowest (0.046) at −1.35 eV."]}, "run_times": {"this_property": ["Our DFT code, r²SCAN+rVV10 single point with density of states (12 atoms, 256 k-points, 1,800-point k-mesh for the density of states): 1.7 min on 16 vCPUs (AMD EPYC)."]}}